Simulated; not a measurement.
{"material": "amorphous Pr₀.₆Ti₀.₄O₁.₀₃N₀.₄₄ on GaN", "family": "amorphous insulators on GaN and silicon carbide", "design": {"channel": "GaN", "host": "Pr", "guest": "Ti", "share": 0.4, "nitrogen": 0.3}, "what": "one cell of amorphous Pr₀.₆Ti₀.₄O₁.₀₃N₀.₄₄", "formula": "Pr24Ti16N18O41", "method": "Quenched from the melt with the learned potential PET-MAD, which also gave the vibrations, and relaxed with its cell in r²SCAN (our DFT code). The gap with vibrations is from one snapshot, so its difference from the gap at rest is noisy. A gap is at Γ. It passes over one filled level for every 20 anions, and up to as many empty ones that are spread over fewer than ten atoms. The optical permittivity is from r²SCAN in VASP.", "check_against_measurements": {"summary": "Barriers for holes were compared with 18 photoemission values from three groups, mostly of simple oxides on GaN. A change of insulator within one group's values was 0.63 eV off, against 1.03 eV for predicting no change, but among the metal oxides alone it was hardly better than predicting no change. Barriers for electrons failed the same check (1.6 eV off, no better than no change), and oxynitrides, the interface's own dipole and the other properties are unchecked.", "properties": {"barrier for holes": {"bar": "missed, with an error in a change of 0.63 eV, where 0.5 was allowed and predicting no change gives 1.03", "least_change_taken_as_resolved": "0.65 eV"}}, "failed": {"barrier for electrons": "an error in a change of 1.63 eV, against a bar of 0.50 and 1.60 for predicting no change"}}, "known_limit": "Against 12 measured cases on GaN and SiC, ten of this method's conduction edges were within about 0.8 eV, as often high as low. MgO's was about 3 eV too low, and that of an oxide of Al and Ti 1.5 eV too high. So a change in the barrier for electrons between insulators was no better than predicting none. Where our DFT code holds a lanthanide's 4f shell in the core, it uses pslibrary's PAW files with an added f projector. That projector was set by agreement with VASP, so a repeat in VASP isn't wholly independent.", "caveats": ["The learned potential treated Pr as La. DFT has Pr with its 4f shell in the core, so the edges leave out any 4f levels.", "By our own rule, a cell is partly crystallised if its cations' strongest Bragg peak is over half a perfect crystal's. Glassy ones have 0.15 to 0.4 of it, and some lie between.", "The hybrid's gaps of these glasses can miss those of real films by about 2 eV either way. Silica's is 9.9 eV against a measured 8.9 (Afanas'ev and Stesmans, 2000), and MgO's barriers on GaN are 2.3 eV for holes and 0.1 for electrons, against a measured 1.2 and 2.8 (Supardan and colleagues, 2019)."], "quench_ps": 13.8, "partly_crystallised": false, "density_g_cm3": 5.398, "optical_permittivity_zz": 4.857, "gap_ev": {"r2scan": 2.585, "hse06": 3.431, "dielectric_dependent_pbe0": 3.824, "dielectric_dependent_pbe0_with_vibrations": 3.781}, "cations": {"Pr": {"anions_around": 6.458, "median_bond_angstrom": 2.477}, "Ti": {"anions_around": 4.625, "median_bond_angstrom": 1.909}}, "largest_force_left_ev_angstrom": 0.04, "structure_from_learned_potential": {"lattice_angstrom": [[11.649, 0.0, 0.0], [0.0, 11.649, 0.0], [0.0, 0.0, 11.649]], "sites_fractional": [["Ti", 0.0077, 0.1113, 0.1854], ["Ti", 0.2043, 0.0933, 0.7839], ["N", 0.3909, 0.4293, 0.7086], ["Pr", 0.6285, 0.0121, 0.8655], ["Pr", 0.5728, 0.6847, 0.925], ["O", 0.3144, 0.46, 0.1901], ["Ti", 0.8694, 0.1988, 0.969], ["Pr", 0.99, 0.9328, 0.9474], ["O", 0.5357, 0.0491, 0.5579], ["O", 0.018, 0.4729, 0.9959], ["Ti", 0.3883, 0.0496, 0.6263], ["N", 0.269, 0.6375, 0.6167], ["Ti", 0.8086, 0.4444, 0.4371], ["Pr", 0.1163, 0.3249, 0.8946], ["N", 0.0745, 0.1558, 0.7385], ["O", 0.825, 0.8967, 0.4409], ["O", 0.2422, 0.9664, 0.6825], ["Ti", 0.2824, 0.3548, 0.6114], ["O", 0.2138, 0.7262, 0.3512], ["N", 0.1593, 0.4367, 0.7188], ["Pr", 0.1684, 0.5571, 0.4486], ["Pr", 0.3104, 0.8412, 0.836], ["Ti", 0.8503, 0.2014, 0.3604], ["N", 0.0084, 0.1992, 0.0485], ["O", 0.4292, 0.8283, 0.6183], ["N", 0.0081, 0.2271, 0.3014], ["N", 0.4603, 0.2938, 0.0421], ["O", 0.9045, 0.2902, 0.8454], ["Pr", 0.1712, 0.6066, 0.0432], ["O", 0.0912, 0.9741, 0.4405], ["Ti", 0.4299, 0.8437, 0.1047], ["N", 0.3746, 0.2283, 0.2931], ["Pr", 0.7389, 0.9392, 0.2346], ["O", 0.292, 0.7671, 0.0737], ["Pr", 0.2302, 0.84, 0.5191], ["Pr", 0.1834, 0.1581, 0.4095], ["Ti", 0.9124, 0.6665, 0.1316], ["Ti", 0.8037, 0.8274, 0.7491], ["O", 0.5393, 0.4372, 0.315], ["Pr", 0.1758, 0.8789, 0.2244], ["O", 0.5627, 0.7603, 0.1374], ["N", 0.7887, 0.7115, 0.6336], ["Ti", 0.3877, 0.3804, 0.3149], ["Pr", 0.0332, 0.6449, 0.7175], ["Pr", 0.6286, 0.8461, 0.5403], ["Pr", 0.6438, 0.601, 0.2145], ["O", 0.0139, 0.5919, 0.2218], ["O", 0.1489, 0.336, 0.5071], ["O", 0.3493, 0.4279, 0.4623], ["O", 0.2688, 0.1966, 0.9001], ["O", 0.176, 0.98, 0.9077], ["N", 0.7197, 0.5733, 0.4029], ["N", 0.8029, 0.3514, 0.3065], ["N", 0.6942, 0.4109, 0.5577], ["O", 0.7862, 0.3074, 0.049], ["O", 0.5377, 0.526, 0.0518], ["Pr", 0.8174, 0.461, 0.9075], ["Pr", 0.4876, 0.0503, 0.3502], ["O", 0.6304, 0.1958, 0.7871], ["O", 0.8027, 0.5633, 0.0861], ["Ti", 0.7258, 0.566, 0.6604], ["O", 0.6762, 0.161, 0.3775], ["N", 0.3685, 0.9552, 0.1925], ["N", 0.4168, 0.6615, 0.8036], ["O", 0.9535, 0.4977, 0.4733], ["Ti", 0.4077, 0.4361, 0.0553], ["Ti", 0.4247, 0.6705, 0.6455], ["O", 0.1683, 0.0835, 0.2146], ["O", 0.5953, 0.8828, 0.3558], ["O", 0.052, 0.7181, 0.5386], ["O", 0.6716, 0.5527, 0.8054], ["O", 0.8188, 0.7458, 0.2269], ["O", 0.4734, 0.8794, 0.9553], ["O", 0.2923, 0.4641, 0.9407], ["N", 0.568, 0.6146, 0.5779], ["O", 0.0021, 0.737, 0.0261], ["O", 0.9959, 0.9478, 0.1501], ["Pr", 0.4498, 0.267, 0.8221], ["Pr", 0.6814, 0.1851, 0.5896], ["O", 0.5937, 0.0701, 0.1576], ["N", 0.3231, 0.1982, 0.6453], ["O", 0.8775, 0.5015, 0.7175], ["N", 0.745, 0.9586, 0.6875], ["Pr", 0.3287, 0.1358, 0.101], ["O", 0.3278, 0.0153, 0.4703], ["Pr", 0.9467, 0.9967, 0.5774], ["Pr", 0.636, 0.2542, 0.1862], ["Ti", 0.5837, 0.496, 0.4765], ["Pr", 0.9578, 0.3848, 0.1808], ["N", 0.8784, 0.1845, 0.5221], ["O", 0.8184, 0.0531, 0.9489], ["O", 0.434, 0.0391, 0.7822], ["O", 0.8406, 0.1086, 0.2218], ["Pr", 0.8889, 0.7138, 0.4278], ["O", 0.1772, 0.6661, 0.8553], ["O", 0.9629, 0.8444, 0.7607], ["Ti", 0.2896, 0.5326, 0.7758], ["Pr", 0.987, 0.3284, 0.632], ["O", 0.7257, 0.8171, 0.8865]]}, "structure_after_r2scan": {"lattice_angstrom": [[11.523, -0.123, -0.176], [-0.123, 11.587, 0.126], [-0.176, 0.126, 11.654]], "sites_fractional": [["Ti", 0.0018, 0.1069, 0.1888], ["Ti", 0.1942, 0.0813, 0.7921], ["N", 0.3906, 0.4276, 0.7052], ["Pr", 0.6348, 0.0109, 0.8596], ["Pr", 0.5793, 0.6881, 0.9286], ["O", 0.314, 0.4574, 0.1753], ["Ti", 0.8733, 0.2014, 0.9647], ["Pr", 0.9794, 0.9254, 0.952], ["O", 0.5316, 0.0487, 0.5578], ["O", 0.0268, 0.4747, 0.9949], ["Ti", 0.3833, 0.0487, 0.6253], ["N", 0.2625, 0.6361, 0.618], ["Ti", 0.8042, 0.4451, 0.437], ["Pr", 0.1203, 0.3241, 0.896], ["N", 0.0629, 0.1441, 0.7421], ["O", 0.8137, 0.907, 0.4418], ["O", 0.2388, 0.9623, 0.6891], ["Ti", 0.2767, 0.3557, 0.6063], ["O", 0.2063, 0.7395, 0.3421], ["N", 0.1552, 0.436, 0.7208], ["Pr", 0.1535, 0.5599, 0.4362], ["Pr", 0.3136, 0.8367, 0.8423], ["Ti", 0.845, 0.2028, 0.3602], ["N", 0.0124, 0.2012, 0.0517], ["O", 0.423, 0.8335, 0.6183], ["N", 0.0033, 0.2224, 0.3057], ["N", 0.4656, 0.2884, 0.038], ["O", 0.9122, 0.2968, 0.8434], ["Pr", 0.1876, 0.5992, 0.0447], ["O", 0.0808, 0.9852, 0.4687], ["Ti", 0.4507, 0.8559, 0.1033], ["N", 0.3707, 0.2307, 0.2912], ["Pr", 0.738, 0.9302, 0.2398], ["O", 0.3194, 0.7625, 0.0678], ["Pr", 0.2199, 0.8427, 0.5159], ["Pr", 0.1802, 0.1568, 0.416], ["Ti", 0.9349, 0.6622, 0.1491], ["Ti", 0.8055, 0.8223, 0.7512], ["O", 0.5331, 0.4478, 0.3119], ["Pr", 0.1795, 0.8708, 0.1961], ["O", 0.5855, 0.766, 0.1355], ["N", 0.7813, 0.714, 0.6316], ["Ti", 0.382, 0.3846, 0.3104], ["Pr", 0.044, 0.6398, 0.7132], ["Pr", 0.6218, 0.8508, 0.5406], ["Pr", 0.6587, 0.5959, 0.2087], ["O", 0.033, 0.5707, 0.2334], ["O", 0.1383, 0.3374, 0.5085], ["O", 0.3355, 0.432, 0.4533], ["O", 0.2663, 0.1896, 0.898], ["O", 0.1705, 0.9703, 0.9191], ["N", 0.7186, 0.5773, 0.4033], ["N", 0.7987, 0.3548, 0.3044], ["N", 0.6875, 0.4147, 0.5565], ["O", 0.7886, 0.3076, 0.0427], ["O", 0.5476, 0.5252, 0.0489], ["Pr", 0.8272, 0.465, 0.91], ["Pr", 0.4824, 0.0491, 0.3485], ["O", 0.6348, 0.2005, 0.7849], ["O", 0.822, 0.5641, 0.0896], ["Ti", 0.7214, 0.5663, 0.6643], ["O", 0.6641, 0.1608, 0.3706], ["N", 0.3683, 0.9628, 0.1779], ["N", 0.4203, 0.6624, 0.8031], ["O", 0.9501, 0.4979, 0.4807], ["Ti", 0.4166, 0.4316, 0.0497], ["Ti", 0.4208, 0.6754, 0.6447], ["O", 0.1609, 0.0748, 0.2236], ["O", 0.582, 0.8792, 0.3525], ["O", 0.0531, 0.7144, 0.532], ["O", 0.6763, 0.5594, 0.811], ["O", 0.8372, 0.7387, 0.2375], ["O", 0.4878, 0.88, 0.949], ["O", 0.2973, 0.4583, 0.936], ["N", 0.5627, 0.6215, 0.5739], ["O", 0.0357, 0.7443, 0.058], ["O", 0.9786, 0.9476, 0.1531], ["Pr", 0.4481, 0.2577, 0.818], ["Pr", 0.6711, 0.1942, 0.5854], ["O", 0.5949, 0.0507, 0.1459], ["N", 0.3194, 0.1987, 0.6334], ["O", 0.8772, 0.5061, 0.7172], ["N", 0.7434, 0.9562, 0.6925], ["Pr", 0.3122, 0.1422, 0.1031], ["O", 0.3231, 0.0141, 0.468], ["Pr", 0.9396, 0.0122, 0.5945], ["Pr", 0.6399, 0.238, 0.1754], ["Ti", 0.5805, 0.5061, 0.4713], ["Pr", 0.9562, 0.3796, 0.1774], ["N", 0.866, 0.1948, 0.5242], ["O", 0.8217, 0.0548, 0.9452], ["O", 0.4358, 0.0461, 0.7813], ["O", 0.8299, 0.1118, 0.2198], ["Pr", 0.8773, 0.7242, 0.4425], ["O", 0.182, 0.6675, 0.8577], ["O", 0.9656, 0.8404, 0.7618], ["Ti", 0.2931, 0.5284, 0.7729], ["Pr", 0.9808, 0.3341, 0.6348], ["O", 0.7454, 0.8125, 0.8958]]}, "run_times": ["r²SCAN and HSE06 on the channel's crystal in our DFT code (4 atoms): 11 s on 16 vCPUs (Intel Xeon).", "melt, quench and vibrations of the glass with PET-MAD, 6 runs (99 atoms): 926 to 1,402 s each on 4 vCPUs (AMD EPYC, Intel Xeon).", "r²SCAN relaxation of the glass in our DFT code, 6 runs (99 atoms): 269 to 1,143 s each on 16 vCPUs (Intel Xeon).", "levels of the glass in our DFT code, once with HSE06 and twice with dielectric-dependent PBE0, 6 runs (99 atoms): 393 to 760 s each on 16 vCPUs (Intel Xeon).", "melt and quench of the insulator on the channel with PET-MAD, 10 runs (280 atoms): 1,104 to 1,609 s each on 16 vCPUs (AMD EPYC).", "r²SCAN relaxation of the stack in our DFT code, 10 runs (370 atoms): 671 to 1,800 s each on 16 vCPUs (Intel Xeon)."]}